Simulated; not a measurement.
{"step": "MoO2(acac)* → MoO2* + acac*", "abbreviations": {"acac": "acetylacetonate, C5H7O2"}, "face": "Mo(321)", "about": "Part of a network of reactions for the thermal atomic layer deposition of Mo on itself. The slab was cut from the crystal at rev-vdW-DF2's lattice (a = 3.149 Å), and is 8.2 Å thick, with its lowest 45% of atoms held. It has narrow (110) terraces, between close-packed steps. In rev-vdW-DF2's tests of this slab with Cl, CO and an adatom, a finer k-mesh than the energies' moved an energy of adsorption by up to 0.02 eV (0.9%), a wider cell (where the site was the same) by 0.010 eV (0.5%), and more held layers by 0.007 eV (0.4%), where the percentages are of those energies' mean size.", "method": "Plane-wave PAW DFT in our DFT code. rev-vdW-DF2 made the structures and vibrations, from starts that learned potentials proposed, and r²SCAN+rVV10, optB88-vdW and RPBE are single points on those structures. optB88-vdW is close kin to rev-vdW-DF2, so their agreement shows little, and RPBE has no dispersion, so it binds large fragments too weakly. A star marks what is adsorbed. Each fragment is alone in its cell on a clean face, where a film that grows is crowded and rough. Energies are electronic, with no zero-point energy unless they say so. The slab is Mo99, with its lowest 45 atoms held, in a cell of 1.67 nm² by 25 Å, with a dipole correction. Its k-mesh is 2×2 shifted for structures and 2×2 shifted for energies, which are extrapolated from a Gaussian smearing of 0.2 eV. Each energy had a search for lower electronic states. rev-vdW-DF2's also tested for a magnet, and the other methods have spin only where it found one. Wavenumbers are with the slab held still, so by the reduced mass the stretch of a bond to one of its atoms is too low, by up to about half where that atom is much the lighter. Reactants and products are each at their lowest found, and apart, from runs that aren't among those timed here. Atoms count as bonded within 1.22 times the sum of their covalent radii plus 0.1 Å, and hollows of different stacking aren't told apart.", "search": "The learned potential PET-MAD began 32 scans, and refined the lowest, which it also tried at 24 other places. Another learned potential climbed from 32 copies of the lowest tops. DFT tried 3 of the lowest paths, and a lower one may exist. Moves between sites and conformers are taken to be faster than the step. One calculator jumped between all these structures, which is the likely cause of any warning on its trajectory's energy.", "known_errors": ["Against 15 barriers of small molecules on Ru, Rh, Ir and NiAl, derived from measurements (three are those of functionals that match molecular beams, one of them RPBE), the mean absolute error was 0.41 eV (46% of the mean size) in rev-vdW-DF2, 0.50 (55%) in r²SCAN+rVV10, 0.35 (39%) in optB88-vdW and 0.16 (18%) in RPBE. On average rev-vdW-DF2 put the 7 from the gas 0.56 eV (77%) too low, the 5 splittings on the surface 0.29 eV (31%) too low and the 3 recombinations 0.28 eV (22%) too high. In rev-vdW-DF2, 29 differences between them of over 0.2 eV (0.87 on average) were 58% off, and 86% had the right sign. So rev-vdW-DF2 missed our pass mark (0.2 eV and 25%, with differences under 50% off and 85% right in sign). RPBE met it. Trends between faces are barely tested. No measured case had a halogen, a precursor or a large ligand, or was on Mo or a silicide.", "In all 26 whole reactions that were checked against tabulated enthalpies (of metal halides, carbonyls and RuO₄), all four methods put the way from the gaseous precursor to the film too far uphill, by a mean 1.6 to 1.9 eV a molecule (47% to 57% of the mean size). Their spread doesn't show this error, and how it's shared among the steps is unknown.", "A random 162 steps were searched again on PET-MAD alone, about three times as hard and from another seed. In rev-vdW-DF2 its top was over 0.1 eV lower (about 14% of a typical barrier) in 24, and that much higher in 11. Only 10 of the lower ones were converged saddles that lead to the products, and those were at most 0.5 eV lower.", "As a test of the program alone, VASP made r²SCAN+rVV10 single points on the same structures for 1099 steps of smaller fragments without spin. Its barriers differed from our DFT code's by a mean 0.004 eV (0.6% of their mean size), and by at most 0.03."], "outcome": "The top is a saddle that was converged on DFT's forces, with a negative curvature along its mode. DFT relaxations from its two sides gave the structures before and after it. Those could stop at 0.05 eV/Å, so either may be a shelf and no true minimum.", "reaction_energy_eV": {"rev-vdW-DF2": -0.82, "r²SCAN+rVV10": -0.75, "optB88-vdW": -0.88, "RPBE": -1.07, "range": "0.32 eV, 36% of their mean size (0.13 eV without RPBE)", "signs": "agree"}, "in_rev-vdW-DF2": {"apart": {"MoO2(acac)*": "Mo to 6 Mo; C to 2 Mo (×2); O to 1 Mo (×2); C to 1 Mo (×2); H to 1 Mo; O to 2 Mo; O to 3 Mo", "MoO2*": "Mo to 6 Mo; O to 3 Mo; O to 2 Mo", "acac*": "C to 1 Mo; O to 2 Mo (×2); C to 2 Mo (×2)"}, "along_the_path": {"before": {"eV_against_the_top_on_the_structures_mesh": -0.66, "parting_Mo1–O15_Å": 2.02, "bonded": "Mo to 5 Mo; O to 2 Mo (×2); O to 1 Mo (×2)"}, "top": {"eV_against_the_top_on_the_structures_mesh": 0.0, "parting_Mo1–O15_Å": 2.74, "bonded": "Mo to 5 Mo; O to 2 Mo (×2); O to 1 Mo (×2)"}, "after": {"eV_against_the_top_on_the_structures_mesh": -0.56, "parting_Mo1–O15_Å": 3.72, "bonded": "Mo to 6 Mo; O to 2 Mo (×3); O to 1 Mo"}}, "at_the_top": {"bonds_to_the_slab_Å": {"Mo1–Mo(s)": [2.48, 2.58, 2.82, 3.09, 3.2], "O7–Mo(s)": [2.12, 2.17], "O15–Mo(s)": [2.13], "O16–Mo(s)": [2.01], "O17–Mo(s)": [2.06, 2.07]}, "own_bonds_Å": {"C2–C6": 1.5, "C6–O7": 1.32, "C6–C8": 1.39, "C8–C10": 1.41, "C10–C11": 1.5, "C10–O15": 1.29, "Mo1–O16": 1.86, "Mo1–O17": 1.98}, "bader_charge_e": -1.98, "bader_charges_e": {"Mo1": 0.97, "C2": 0.02, "C6": 0.64, "O7": -1.19, "C8": -0.02, "C10": 0.72, "C11": -0.0, "O15": -1.19, "O16": -1.02, "O17": -1.09}, "work_function_eV": {"clean": 4.46, "with_it": 3.91}, "d_band_centre_of_the_bonded_atoms_when_clean_eV": -0.19, "largest_move_of_a_slab_atom_Å": 0.32, "wavenumbers_cm-1": "66i 55 65 90 95 127 131 136 154 159 164 189 198 213 277 306 361 372 408 442 488 499 557 600 619 621 802 906 926 994 1001 1003 1013 1169 1229 1316 1337 1348 1365 1399 1411 1424 1442 1518 2863 2919 2958 2972 3044 3050 3101", "structure_Å": "Mo1 0.00 0.00 0.89; C2 5.08 0.91 3.70; H3 5.30 -0.17 3.74; H4 5.98 1.40 3.29; H5 4.92 1.29 4.72; C6 3.92 1.17 2.81; O7 4.06 0.70 1.58; C8 2.80 1.86 3.25; H9 2.81 2.11 4.31; C10 1.70 2.38 2.52; C11 0.66 3.21 3.20; H12 0.82 3.30 4.28; H13 -0.33 2.79 2.99; H14 0.67 4.23 2.74; O15 1.58 2.21 1.25; O16 -1.31 1.26 1.28; O17 1.61 -0.95 1.54; Mo(s) -1.67 -1.23 -1.41; Mo(s) 0.65 0.15 -1.50; Mo(s) -1.48 1.85 -0.64; Mo(s) 0.90 -2.30 0.13; Mo(s) 3.06 -0.57 0.12; Mo(s) 5.54 0.74 0.05; Mo(s) 1.01 3.13 -0.59"}}, "notes": ["Whatever has over nine atoms other than H is in a wider cell than the rest. Each energy is taken against its own cell's clean slab."], "run_times": ["a search for a fragment's poses with the learned potential PET-MAD (116 atoms): 835 s on 16 vCPUs (Intel Xeon).", "a search for a step's saddles with the learned potential PET-MAD (116 atoms): 2,053 s on 16 vCPUs (AMD EPYC).", "rev-vdW-DF2 search for a saddle and its ends in our DFT code, with the learned potential PET-MAD choosing the steps, 2 runs (116 atoms): 1,536 to 25,212 s each on 16 vCPUs (Intel Xeon).", "rev-vdW-DF2 relaxation of a slab in our DFT code (99 atoms): 82 s on 16 vCPUs (AMD EPYC).", "rev-vdW-DF2 single point on a slab in our DFT code, with a search for lower electronic states, 3 runs (99 to 116 atoms): 57 to 800 s each on 16 vCPUs (AMD EPYC, Intel Xeon).", "r²SCAN+rVV10 single point on a slab in our DFT code, with a search for lower electronic states, 2 runs (99 to 116 atoms): 197 to 320 s each on 16 vCPUs (AMD EPYC, Intel Xeon).", "optB88-vdW single point on a slab in our DFT code, with a search for lower electronic states, 2 runs (99 to 116 atoms): 90 to 91 s each on 16 vCPUs (AMD EPYC).", "RPBE single point on a slab in our DFT code, with a search for lower electronic states, 2 runs (99 to 116 atoms): 51 to 74 s each on 16 vCPUs (AMD EPYC).", "searches for saddles and their ends with a learned potential, and not DFT (116 atoms): 31 s on one shared H100.", "rev-vdW-DF2 force constants of an adsorbate by finite differences in our DFT code, 3 runs (116 atoms): 1,114 to 6,413 s each on 16 vCPUs (AMD EPYC, Intel Xeon)."]}